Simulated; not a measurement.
{"formula": "AgInGeTe4", "space_group": "I-4", "property": "point defect", "of": {"defect": "In on Ge's site"}, "method": {"name": "HSE06 supercell at one k-point, with the atoms held where r²SCAN+rVV10 left them after a search in PBEsol, and corrected for its size", "program": "VASP 6.6.1, with our DFT code for the band gap and the permittivities, and pydefect 0.10.1 for the correction"}, "notes": ["Charges from +1 to −1 were calculated, in a supercell of 56 atoms whose images lie 12.3 Å apart. There, at one mean-value k-point, away from Γ, VASP relaxed seven defect structures with PBEsol, and then, with r²SCAN+rVV10, the best at each charge that the defect held. A relaxation stops, often at its first step in the second functional, once it is predicted to gain under 4 meV more in the first or 8 meV in the second, and that gain is counted. One that runs out of steps may have up to 50 meV left. The size correction (after Kumagai and Oba) uses a static permittivity of 13.3 to 14.3 by axis.", "Only the nearest neighbours are listed, so longer bonds may be left out.", "A shallow level's depth isn't the hybrid's own, since the model takes its mass and permittivity from the study in r²SCAN.", "The remaining notes are on the crystal's structure and ground state.", "r²SCAN+rVV10 puts Cu's and Ag's filled d levels too high, so such a compound's gap is typically 0.6 to 1.1 eV too narrow, and can close.", "With spin–orbit coupling a gap in r²SCAN+rVV10 is usually too narrow, so it needn't be nearer the real one than the gap without."], "caution": "Some of these results are doubtful; see the notes after them.", "structure": {"cell": {"a": 6.145, "c": 11.901}, "sites": [["Ag", "2a", 0, 0, 0], ["In", "2c", 0, 0.5, 0.25], ["Ge", "2b", 0, 0, 0.5], ["Te", "8g", 0.2054, 0.2677, 0.6329]], "relaxed_in": "r²SCAN+rVV10", "starting_structure": "a guess, made by putting other elements into another crystal's structure, and relaxing or resizing it with learned potentials"}, "values": {"host_band_gap_eV": 1.35, "stable_charges": [0, -1], "transition_levels": [{"charges": "0/-1", "above_valence_band_eV": 0.03, "below_conduction_band_eV": 1.32, "kind": "shallow acceptor"}]}, "ground_state": {"method": "r²SCAN+rVV10", "program": "our DFT code", "energy_above_hull_meV_per_atom": 0, "magnetic_order": "none"}, "notes_on_the_results": {"notes": ["VASP then ran HSE06 on two of the defect's structures and on the perfect cell, with the atoms held. Those are the states that were stable in r²SCAN or might become so, and the hybrid hasn't tested any other charge. The valence-band top is the perfect cell's highest level, moved by r²SCAN's step from its k-point to the true top, and the gap of 1.3 eV is HSE06's by our DFT code. These values leave out spin–orbit coupling, which narrows the ground state's gap by 0.24 eV.", "As the Fermi level rises through the gap, the defect's charge goes from 0 to −1. (0/−1) is shallow: no deeper state of its hole was found, and a hydrogen-like model with a calculated band mass of 0.42 free-electron masses binds it by roughly 0.031 eV. No positive state was found to be stable in the gap.", "Counting from the valence-band top, the study from r²SCAN+rVV10's energies, in the same gap, has (0/−1) shallow, about 0.031 eV from the valence-band top by a hydrogen-like model.", "At a charge of −1, it has 4 Te at 2.77 Å, where Ge had 4 Te at 2.61 Å.", "In HSE06 some of the charge is in a band at a charge of 0, so that state is left out.", "These further numbers aren't settled. A state at a charge of 0 isn't counted, since some of the charge is in a band. If it is counted, then by HSE06's own states, at 0 and −1, (0/−1) lies 0.12 eV above the valence-band top. The energy of so spread a hole depends on the cell. At its one k-point, the perfect crystal's highest filled level lies 0.12 eV below the valence-band top, and the hole gains up to 0.07 eV by exchange with itself."], "on_the_method": {"known_error": "This sort of defect wasn't checked systematically, but donors' levels deeper than 0.1 eV were 0.3 eV from measured ones on average, and anion vacancies' 0.5 eV."}}, "run_times": {"this_property": ["Our DFT code, r²SCAN single point, 2 runs (7 atoms): 10 s (4×4×4 k-mesh) and 28 s (200 k-points) on 4 vCPUs (AMD EPYC).", "Our DFT code, r²SCAN single point with band energies, 2 runs (7 atoms, 5×5×5 k-mesh): 14 s (bands at 6 k-points) and 27 s (bands at 87 k-points) on 4 vCPUs (AMD EPYC).", "Our DFT code, HSE06 single point with band energies (7 atoms, 75 k-points, bands at 2 k-points): 72 s on 16 vCPUs (AMD EPYC).", "Our DFT code, HSE06 single point (7 atoms, 75 k-points): 80 s on 16 vCPUs (AMD EPYC).", "Our DFT code, r²SCAN single point with band energies (7 atoms, 75 k-points, bands at 4 k-points): 8 s on 4 vCPUs (AMD EPYC).", "Our DFT code, r²SCAN DFPT Γ-point phonons, permittivity and Born charges with their ground state (7 atoms, 5×5×5 k-mesh, 7×7×7 k-mesh for the density and further k-points of its own for the field's response): 2.8 min on 16 vCPUs (AMD EPYC).", "pydefect, finite-size charge corrections, 7 runs: 2 s each on 4 vCPUs, summing to 14 s.", "Its runs, timed or not, include those on the perfect crystal, and the semilocal search for the defect's structures."]}}